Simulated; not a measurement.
{"formula": "Ba2SeS", "space_group": "R-3m", "property": "electronic permittivity and Born charges", "method": {"name": "HSE06 perturbation theory, with the ions held, on the structure from r²SCAN+rVV10", "program": "dft", "known_error": "In our tests of HSE06 on 19 crystals without moments, the electronic permittivity was typically 2% from the measured one, and at worst 35% too low."}, "notes": ["The indices and the reflectance, at normal incidence, hold well below the gap and above the vibrations, and the polarisability is by Clausius and Mossotti's relation. A single permittivity is a mean over directions, and the single index and the reflectance follow from the mean electronic permittivity. The principal indices are listed lowest first, and the birefringence is their spread.", "Tensors have x along a and y in the plane of a and b, and a Born tensor is that of the atom at its site's listed position, with a row for each direction of the field.", "The structure's stability wasn't tested in HSE06.", "The remaining notes are on the crystal's structure and ground state.", "The gap in r²SCAN+rVV10 is typically 20 to 30% too narrow, by our tests."], "values": {"electronic_permittivity": 4.5, "refractive_index": 2.12, "principal_refractive_indices": [2.121, 2.122, 2.122], "birefringence": 0.002, "reflectance_below_the_gap": 0.129, "electronic_polarisability_Å3_per_formula_unit": 17.7, "electronic_permittivity_tensor": [[4.5, 0, 0], [0, 4.5, 0], [0, 0, 4.5]], "born_charges_e": [{"site": "Ba", "mean": 2.54, "tensor": [[2.54, 0, 0], [0, 2.54, 0], [0, 0, 2.55]]}, {"site": "Se", "mean": -2.47, "tensor": [[-2.47, 0, 0], [0, -2.47, 0], [0, 0, -2.45]]}, {"site": "S", "mean": -2.62, "tensor": [[-2.61, 0, 0], [0, -2.61, 0], [0, 0, -2.64]]}]}, "structure": {"cell": {"a": 4.595, "c": 22.526}, "sites": [["Ba", "6c", 0, 0, 0.2473], ["Se", "3a", 0, 0, 0], ["S", "3b", 0, 0, 0.5]], "relaxed_in": "r²SCAN+rVV10", "starting_structure": "a calculated one from the Alexandria database"}, "ground_state": {"method": "r²SCAN+rVV10", "program": "dft", "energy_above_hull_meV_per_atom": 4, "magnetic_order": "none"}, "run_times": {"this_property": ["HSE06 single point (4 atoms, 32 k-points): 7 s on 16 vCPUs (AMD EPYC).", "HSE06 DFPT permittivity and Born charges with their ground state (4 atoms, 32 k-points, 144-point k-mesh for the field's response in a reduced basis, 256-point k-mesh for the sum of the electric susceptibility, 3×3×3 k-mesh for the exact exchange in that response): 8.3 min on 16 vCPUs (AMD EPYC).", "Together these used 2.3 vCPU-hours."]}}